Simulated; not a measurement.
{"formula": "LiEu3SiO4Cl3", "space_group": "Pmna", "property": "orbital make-up of the electronic states", "method": {"name": "r²SCAN, with Löwdin's projections of the states", "program": "our DFT code", "known_error": "In our tests on 61 crystals, our DFT code and VASP agreed within 0.05 eV on a centre and 1 point on a share nine times in ten, but another choice of orbitals often changes a share by 10 to 60% of itself, and typically moves a centre by 0.1 eV, or by 0.3 for an early metal's d and 0.7 for a metal's p."}, "notes": ["Our DFT code projects the states on free atoms' orbitals, made orthogonal by Löwdin's method, and our own script averages over energy, so counts and shares are approximate.", "A shell's centre is the mean energy of the middle 80% of its filled states, over all its element's atoms, and its marks are the means around their 10% and 90% points. Its count includes its share of the bonds, so a formally empty shell has one too.", "What a shell has below the lowest energy that is counted, as in the 2s bands of N, O and F, is left out, so its count can be short.", "Energies are from the valence-band top, and states are counted down to −12 eV. A shell may have gaps between its marks, so its centre is a mean and needn't be a level. Weight in a distant band can pull a mark far out, and the centre too.", "The shares of the highest filled and the lowest empty state are means over any states that are degenerate with them. Those within 0.3 eV can differ, since a flatter band nearby can outweigh that state.", "The d shell of Eu is wide enough to take in part of the neighbours' states, so its weight in the filled states can be too high.", "These states are calculated without spin–orbit coupling, which would split Eu 4f.", "The remaining notes are on the crystal's structure and ground state.", "r²SCAN can make the volume of a compound of divalent Eu 5% too small.", "r²SCAN puts europium's filled 4f states too high, so the real gap may be much wider than r²SCAN's.", "r²SCAN can choose the wrong magnetic order, or give one to a crystal that really has none."], "caution": "Some of these results are doubtful; see the notes after them.", "structure": {"cell": {"a": 9.404, "b": 6.969, "c": 13.546}, "sites": [["Li", "2a", 0, 0, 0], ["Li", "2b", 0.5, 0, 0], ["Eu", "4f", 0.2408, 0.5, 0], ["Eu", "4g", 0.25, 0.1684, 0.25], ["Eu", "4h", 0, 0.2774, 0.6907], ["Si", "4h", 0, 0.2931, 0.3885], ["O", "4h", 0, 0.078, 0.341], ["O", "4h", 0, 0.2765, 0.5084], ["O", "8i", 0.1391, 0.4128, 0.3504], ["Cl", "4h", 0, 0.2998, 0.1071], ["Cl", "8i", 0.1834, 0.1653, 0.8742]], "relaxed_in": "r²SCAN", "starting_structure": "a measured one from the Crystallography Open Database"}, "values": {"filled_shells": {"Eu 5d": {"electrons_per_atom": 0.8, "centre_eV": -6.39, "lower_mark_eV": -7.9, "upper_mark_eV": -4.2}, "Eu 4f": {"electrons_per_atom": 7.0, "centre_eV": -0.16, "lower_mark_eV": -0.2, "upper_mark_eV": -0.1}, "Si 3p": {"electrons_per_atom": 0.9, "centre_eV": -7.71, "lower_mark_eV": -8.0, "upper_mark_eV": -6.8}, "O 2p": {"electrons_per_atom": 5.0, "centre_eV": -6.1, "lower_mark_eV": -8.3, "upper_mark_eV": -4.7}, "Cl 3p": {"electrons_per_atom": 5.5, "centre_eV": -6.15, "lower_mark_eV": -7.0, "upper_mark_eV": -5.4}}, "shares_within_0.3_eV_of_the_valence_band_top_percent": {"Eu 4f": 99, "Eu 5d": 1}, "shares_within_0.3_eV_of_the_conduction_band_bottom_percent": {"Eu 5d": 18, "Eu 4f": 3, "O 2p": 2, "Cl 3p": 2, "the rest": 75}, "shares_of_the_highest_filled_state_percent": {"Eu 4f": 97, "O 2p": 2}, "shares_of_the_lowest_empty_state_percent": {"Eu 5d": 10, "Eu 4f": 3, "O 2p": 1, "Cl 3p": 1, "the rest": 85}, "other_spins_edge_below_the_valence_band_top_eV": 4.46, "other_spins_edge_above_the_conduction_band_bottom_eV": 0.39, "top_and_bottom_have_opposite_spins": false}, "ground_state": {"method": "r²SCAN", "program": "our DFT code", "energy_above_hull_meV_per_atom": 1, "magnetic_order": "ferromagnetic"}, "notes_on_the_results": {"notes": ["The rest of the states lies in shells that aren't named, such as most elements' outer s, or in no orbital, as between the atoms. At the conduction-band bottom it is so large that the named shells are a poor description. Most metals' empty p shells aren't projected on, so their neighbours' counts and shares take in part of that weight."]}, "run_times": {"this_property": ["Our DFT code, r²SCAN single point with density of states (48 atoms, 45 k-points, 192-point k-mesh for the density of states, spin-polarised): 9.4 min on 16 vCPUs (AMD EPYC)."]}}